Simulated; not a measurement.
{"formula": "Rb3HTe", "space_group": "Pm-3m", "property": "orbital make-up of the electronic states", "method": {"name": "r²SCAN+rVV10, with Löwdin's projections of the states", "program": "our DFT code", "known_error": "In our tests on 61 crystals, our DFT code and VASP agreed within 0.05 eV on a centre and 1 point on a share nine times in ten, but another choice of orbitals often changes a share by 10 to 60% of itself, and typically moves a centre by 0.1 eV, or by 0.3 for an early metal's d and 0.7 for a metal's p."}, "notes": ["Our DFT code projects the states on free atoms' orbitals, made orthogonal by Löwdin's method, and our own script averages over energy, so counts and shares are approximate.", "A shell's centre is the mean energy of the middle 80% of its filled states, over all its element's atoms, and its marks are the means around their 10% and 90% points. Its count includes its share of the bonds, so a formally empty shell has one too.", "Energies are from the valence-band top, and states are counted down to −12 eV, or −17 for Rb 4p, Te 5s and Te 5p. A shell may have gaps between its marks, so its centre is a mean and needn't be a level. Weight in a distant band can pull a mark far out, and the centre too.", "The shares of the highest filled and the lowest empty state are means over any states that are degenerate with them. Those within 0.3 eV can differ, since a flatter band nearby can outweigh that state.", "These states are calculated without spin–orbit coupling, which would split Rb 4p and Te 5p.", "The remaining notes are on the crystal's structure and ground state.", "The gap in r²SCAN+rVV10 is typically 20 to 30% too narrow, by our tests.", "With spin–orbit coupling a gap in r²SCAN+rVV10 is usually too narrow, so it needn't be nearer the real one than the gap without."], "caution": "Some of these results are doubtful; see the notes after them.", "values": {"filled_shells": {"Rb 4p": {"electrons_per_atom": 6.0, "centre_eV": -11.1, "lower_mark_eV": -11.4, "upper_mark_eV": -10.8}, "H 1s": {"electrons_per_atom": 1.7, "centre_eV": -1.17, "lower_mark_eV": -2.2, "upper_mark_eV": -0.6}, "Te 5s": {"electrons_per_atom": 1.8, "centre_eV": -8.82, "lower_mark_eV": -8.9, "upper_mark_eV": -8.8}, "Te 5p": {"electrons_per_atom": 5.3, "centre_eV": -0.43, "lower_mark_eV": -0.7, "upper_mark_eV": -0.2}}, "shares_within_0.3_eV_of_the_valence_band_top_percent": {"Te 5p": 95, "the rest": 5}, "shares_within_0.3_eV_of_the_conduction_band_bottom_percent": {"Te 5s": 2, "H 1s": 2, "Te 5p": 2, "the rest": 94}, "shares_of_the_highest_filled_state_percent": {"Te 5p": 98, "the rest": 2}, "shares_of_the_lowest_empty_state_percent": {"the rest": 100}}, "structure": {"cell": {"a": 5.544}, "sites": [["Rb", "3c", 0, 0.5, 0.5], ["H", "1b", 0.5, 0.5, 0.5], ["Te", "1a", 0, 0, 0]], "relaxed_in": "r²SCAN+rVV10", "starting_structure": "a calculated one from the Alexandria database"}, "ground_state": {"method": "r²SCAN+rVV10", "program": "our DFT code", "energy_above_hull_meV_per_atom": 0, "magnetic_order": "none"}, "notes_on_the_results": {"notes": ["The highest energy at which Rb 4p holds most of the states is −10.78 eV, and the next band begins 1.75 eV above that.", "The rest of the states lies in shells that aren't named, such as most elements' outer s, or in no orbital, as between the atoms. At the conduction-band bottom it is so large that the named shells are a poor description. Most metals' empty p shells aren't projected on, so their neighbours' counts and shares take in part of that weight."]}, "run_times": {"this_property": ["Our DFT code, r²SCAN+rVV10 single point with density of states (5 atoms, 5×5×5 k-mesh, 10×10×10 k-mesh for the density of states): 24 s on 4 vCPUs (Intel Xeon)."]}}